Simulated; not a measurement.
{"formula": "Rb3Ag2CdCl9", "space_group": "P-3m1", "property": "electric field gradients and quadrupole couplings", "method": {"name": "r²SCAN+rVV10", "program": "dft", "known_error": "In our tests on 74 crystals, 83 quadrupole couplings of various elements lay typically 10% from the measured ones, and within 25% four times in five, though small ones can be far off."}, "notes": ["The gradients are for atoms at rest. Vzz is the tensor's principal value of largest size. A coupling is the size of eQVzz/h, for the isotope's tabulated quadrupole moment Q (Stone, IAEA, INDC(NDS)-0833, 2021). A site's number counts its element's sites in the structure's order."], "caution": "Some of these results are doubtful; see the notes after them.", "values": {"sites": {"Rb1": {"Vzz_1e21_V_per_m2": -0.21, "asymmetry": 0.0, "isotope": "87Rb", "quadrupole_coupling_size_MHz": 0.679, "highest_NQR_line_MHz": 0.34}, "Rb2": {"Vzz_1e21_V_per_m2": 0.12, "asymmetry": 0.0, "isotope": "87Rb", "quadrupole_coupling_size_MHz": 0.396, "highest_NQR_line_MHz": 0.198}, "Ag": {"Vzz_1e21_V_per_m2": -0.25, "asymmetry": 0.0}, "Cd": {"Vzz_1e21_V_per_m2": -0.54, "asymmetry": 0.0}, "Cl1": {"Vzz_1e21_V_per_m2": 22.4, "asymmetry": 0.0, "Vzz_axis": "towards a neighbouring Ag", "isotope": "35Cl", "quadrupole_coupling_size_MHz": 44.2, "highest_NQR_line_MHz": 22.1}, "Cl2": {"Vzz_1e21_V_per_m2": 15.8, "asymmetry": 0.01, "Vzz_axis": "along its bonds to Ag and Cd", "isotope": "35Cl", "quadrupole_coupling_size_MHz": 31.2, "highest_NQR_line_MHz": 15.6}}}, "structure": {"cell": {"a": 7.201, "c": 8.831}, "sites": [["Rb", "1a", 0, 0, 0], ["Rb", "2d", "1/3", "2/3", 0.3353], ["Ag", "2d", "1/3", "2/3", 0.8392], ["Cd", "1b", 0, 0, 0.5], ["Cl", "3e", 0.5, 0, 0], ["Cl", "6i", 0.1675, 0.8325, 0.6695]], "relaxed_in": "r²SCAN+rVV10", "starting_structure": "a calculated one from the Alexandria database"}, "ground_state": {"method": "r²SCAN+rVV10", "program": "dft", "energy_above_hull_meV_per_atom": 28, "magnetic_order": "none"}, "notes_on_the_results": {"notes": ["By Löwdin's projections, Cl1's p orbital along the axis of Vzz holds 1.62 electrons, and the two across it 1.96 each on average; Cl2's p orbital along the axis of Vzz holds 1.74 electrons, and the two across it 1.96 each on average. These counts move charge from anions to cations, so they compare only between sites with like neighbours, and to about 0.03 electron. In our tests such counts followed large changes of a gradient, but not always those of about 10%.", "At Rb1, Rb2, Ag and Cd, a coarser mesh of k-points may change the gradient by up to a quarter, or by 0.04 × 10²¹ V/m² where it is small.", "The remaining notes are on the crystal's structure and ground state.", "The ground state's Fermi level lies about 0.5 eV below a gap of about 2.4 eV, with 2 holes between them for every 15 atoms.", "By the formula's charges, there are holes on its Ag or its anions, which r²SCAN+rVV10 may spread too far. So the real crystal may have moments or a gap, as most other salts with such holes do in our calculations."]}, "run_times": {"this_property": ["r²SCAN+rVV10 single point with electric field gradients, 2 runs (15 atoms): 9 s (486 k-points) and 10 s (288 k-points) on 16 vCPUs.", "r²SCAN+rVV10 single point (15 atoms, 288 k-points): 16 s on 16 vCPUs (Intel Xeon).", "Together these used 9.3 vCPU-minutes."]}}